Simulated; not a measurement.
{"formula": "BS", "space_group": "R-3m", "property": "point defect", "of": {"defect": "B vacancy"}, "method": {"name": "HSE06 supercell at one k-point, with the atoms held where r²SCAN+rVV10 left them after a search in PBEsol, and corrected for its size", "program": "VASP 6.6.1, with our DFT code for the band gap and the permittivities, and pydefect 0.10.1 for the correction", "known_error": "This sort of defect wasn't checked systematically, but donors' levels deeper than 0.1 eV were 0.3 eV from measured ones on average, and anion vacancies' 0.5 eV."}, "notes": ["Charges from +3 to −3 were calculated, in a supercell of 64 atoms whose images lie 9.8 Å apart. There, at one mean-value k-point, away from Γ, VASP relaxed 17 defect structures with PBEsol, and then, with r²SCAN+rVV10, the best at each charge that the defect held. A relaxation stops, often at its first step in the second functional, once it is predicted to gain under 4 meV more in the first or 8 meV in the second, and that gain is counted. One that runs out of steps may have up to 50 meV left. The size correction (after Kumagai and Oba) uses a static permittivity of 4.0 to 7.6 by axis.", "The remaining notes are on the crystal's structure and ground state.", "The gap in r²SCAN+rVV10 is typically 20 to 30% too narrow, by our tests."], "caution": "Some of these results are doubtful; see the notes after them.", "values": {"host_band_gap_eV": 2.96, "stable_charges": [0, -1, -2], "further_charges_may_be_stable": true, "transition_levels": [{"charges": "0/-1", "above_valence_band_eV": 0.21, "below_conduction_band_eV": 2.75, "kind": "shallow acceptor"}, {"charges": "-1/-2", "above_valence_band_eV": 2.76, "below_conduction_band_eV": 0.19}]}, "structure": {"cell": {"a": 3.05, "c": 20.446}, "sites": [["B", "6c", 0, 0, 0.0415], ["S", "6c", 0, 0, 0.251]], "relaxed_in": "r²SCAN+rVV10", "starting_structure": "a calculated one from the Open Quantum Materials Database"}, "ground_state": {"method": "r²SCAN+rVV10", "program": "our DFT code", "energy_above_hull_meV_per_atom": 0, "magnetic_order": "none"}, "notes_on_the_results": {"notes": ["VASP then ran HSE06 on three of the defect's structures and on the perfect cell, with the atoms held. Those are the states that were stable in r²SCAN or might become so, and the hybrid hasn't tested any other charge. The valence-band top is the perfect cell's highest level, moved by r²SCAN's step from its k-point to the true top, and the gap of 3.0 eV is HSE06's by our DFT code.", "As the Fermi level rises through the gap, the defect's charge goes from 0 to −1, then −2. (0/−1) is shallow: no deeper state of its hole was found, and a hydrogen-like model with a calculated band mass of 0.59 free-electron masses binds it by roughly 0.21 eV. (−1/−2) lies 2.76 eV above the valence-band top and 0.19 eV below the conduction-band bottom. No positive state was found to be stable in the gap.", "Counting from the valence-band top, the study from r²SCAN+rVV10's energies, in the same gap, has (0/−1) shallow, about 0.21 eV from the valence-band top by a hydrogen-like model; (−1/−2) at 2.57 eV.", "At a charge of −1, its nearest B (at first 1.70 Å away) moves about 0.15 Å inwards, and its 3 nearest S (at first 1.95 Å away) move by up to 0.1 Å outwards and 0.5 Å inwards. At a charge of −2, with one unpaired electron and 74% of the atoms' spin on one B, its nearest B (at first 1.70 Å away) moves about 0.2 Å outwards, and its 3 nearest S (at first 1.95 Å away) move about 0.05 Å outwards.", "In HSE06 some of the charge is in a band at a charge of 0, so that state is left out.", "That near the conduction-band bottom, and at so high a charge, (−1/−2) may not lie in the gap at all, given the error of the correction for the cell's size.", "These further numbers aren't settled. A state at a charge of 0 isn't counted, since some of the charge is in a band. If it is counted, then by HSE06's own states, at 0, −1 and −2, (0/−1) lies 0.23 eV above the valence-band top. The energy of so spread a hole depends on the cell. At its one k-point, the perfect crystal's highest filled level lies 0.34 eV below the valence-band top, and the hole gains up to 0.15 eV by exchange with itself.", "The study in r²SCAN has these doubts, which the hybrid hasn't tested. Two or more of the vacancy's holes can bond the anions around it in many ways, and the search began from few of those. In our tests on cations' vacancies a wider one lowered some states by over 1 eV, and changed the stable charges of 25 of 38, mostly by adding a positive one low in the gap. So at the charges that hold that many holes the energy may be too high, and a stable charge or a level may be missing or wrong.", "A shallow level's depth isn't the hybrid's own, since the model takes its mass and permittivity from the study in r²SCAN. HSE06 often makes so wide a gap too narrow, by a few tenths of an eV or, in the widest, by over 2 eV, so levels may lie further from one edge or both than is given, and one just inside the true gap may be missed."]}, "run_times": {"this_property": ["Our DFT code, r²SCAN single point, 2 runs (4 atoms): 2 s (200 k-points) and 3 s (722 k-points) on 4 vCPUs (Intel Xeon 6975P-C).", "Our DFT code, r²SCAN single point with band energies, 3 runs (4 atoms): from 5 s (200 k-points, bands at 34 k-points) to 12 s (200 k-points, bands at 105 k-points) on 4 vCPUs, summing to 22 s.", "Our DFT code, HSE06 single point with band energies (4 atoms, 200 k-points, bands at 3 k-points): 14 s on 16 vCPUs (AMD EPYC).", "Our DFT code, r²SCAN DFPT Γ-point phonons, permittivity and Born charges with their ground state (4 atoms, 200 k-points, further k-points of its own for the field's response): 16 s on 4 vCPUs (AMD EPYC).", "pydefect, finite-size charge corrections, 20 runs: 2 to 3 s each on 4 vCPUs (AMD EPYC), summing to 50 s.", "Its runs, timed or not, include those on the perfect crystal, and the semilocal search for the defect's structures."]}}